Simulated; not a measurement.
{"formula": "YCo4Si6", "space_group": "I-42m", "property": "Bader charges", "method": {"name": "r²SCAN, with Bader's analysis of the density", "program": "our DFT code", "known_error": "In our tests on over 100 crystals, our DFT code's and VASP's mean charges of an element differed by 0.01 e in the median, and by about 0.3 e at most, in perchlorates, where our DFT code's match a calculation with all the electrons."}, "notes": ["Sites are numbered by element in the order of the structure's list, and are given only where an element's atoms differ by 0.05 e or more.", "A Bader charge is not an oxidation state: in a salt it's usually smaller, and in an alloy it also counts how the atoms share the space.", "Our own script averages the atoms' charges, and gives any maximum of the density on a bond between two like atoms of a non-metal or metalloid to those atoms.", "Electrons between the atoms, as in an electride, count as an atom's unless the density has a maximum there.", "The remaining notes are on the crystal's structure and ground state.", "r²SCAN puts the magnetic metals Cr, Fe and Co too low in energy beside many of their compounds, so one that has been made can seem unstable, most of all where that element is among its competing phases."], "structure": {"cell": {"a": 6.038, "c": 8.209}, "sites": [["Y", "2a", 0, 0, 0], ["Co", "8i", 0.1723, 0.1723, 0.4097], ["Si", "4c", 0, 0.5, 0], ["Si", "8i", 0.1821, 0.1821, 0.6914]], "relaxed_in": "r²SCAN", "starting_structure": "a calculated one from the Open Quantum Materials Database"}, "values": {"mean_charges_e": {"Y": 1.71, "Co": -0.81, "Si": 0.25}, "charges_of_unlike_sites_e": {"Si1": 0.13, "Si2": 0.32}, "mean_basin_volumes_Å3": {"Y": 13.5, "Co": 13.0, "Si": 14.0}}, "ground_state": {"method": "r²SCAN", "program": "our DFT code", "energy_above_hull_meV_per_atom": 106, "magnetic_order": "none"}, "run_times": {"this_property": ["Our DFT code, r²SCAN single point with Bader charges (11 atoms, 600 k-points): 32 s on 4 vCPUs (AMD EPYC)."]}}